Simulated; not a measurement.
{"formula": "Y2RuIr3Si4", "space_group": "P-4m2", "property": "electric field gradients and quadrupole couplings", "method": {"name": "r²SCAN", "program": "dft", "known_error": "These runs use's own PAW data, which differ from the ground state's."}, "notes": ["The gradients are for atoms at rest. Vzz is the tensor's principal value of largest size. A coupling is the size of eQVzz/h, for the isotope's tabulated quadrupole moment Q (Stone, IAEA, INDC(NDS)-0833, 2021). A site's number counts its element's sites in the structure's order.", "Spin–orbit coupling is left out, which can move the gradients at and beside Ir. In our tests it moved some heavy elements' by next to nothing, and Bi's in Bi₂Se₃ by over half."], "caution": "Some of these results are doubtful; see the notes after them.", "structure": {"cell": {"a": 4.157, "c": 9.597}, "sites": [["Y", "2g", 0, 0.5, 0.2506], ["Ru", "1a", 0, 0, 0], ["Ir", "1b", 0.5, 0.5, 0], ["Ir", "2g", 0, 0.5, 0.6276], ["Si", "1c", 0.5, 0.5, 0.5], ["Si", "1d", 0, 0, 0.5], ["Si", "2g", 0, 0.5, 0.8755]], "relaxed_in": "r²SCAN", "starting_structure": "a calculated one from the Alexandria database"}, "values": {"sites": {"Y": {"Vzz_1e21_V_per_m2": 2.05, "asymmetry": 0.08}, "Ru": {"Vzz_1e21_V_per_m2": 8.66, "asymmetry": 0.0, "isotope": "101Ru", "quadrupole_coupling_size_MHz": 96.3, "highest_NQR_line_MHz": 28.9}, "Ir1": {"Vzz_1e21_V_per_m2": 29.2, "asymmetry": 0.0, "Vzz_axis": "along c", "isotope": "191Ir", "quadrupole_coupling_size_MHz": 576, "highest_NQR_line_MHz": 288}, "Ir2": {"Vzz_1e21_V_per_m2": 2.01, "asymmetry": 0.89, "Vzz_axis": "at right angles to c", "isotope": "191Ir", "quadrupole_coupling_size_MHz": 39.8, "highest_NQR_line_MHz": 22.4}, "Si1": {"Vzz_1e21_V_per_m2": -1.48, "asymmetry": 0.0}, "Si2": {"Vzz_1e21_V_per_m2": -1.49, "asymmetry": 0.0}, "Si3": {"Vzz_1e21_V_per_m2": -1.35, "asymmetry": 0.38}}}, "ground_state": {"method": "r²SCAN", "program": "dft", "energy_above_hull_meV_per_atom": 47, "magnetic_order": "none"}, "notes_on_the_results": {"notes": ["At Ir2, a coarser mesh of k-points changes the gradient by 16%.", "By Löwdin's projections in the DFT code, Ir1's d orbitals hold 8.12 electrons, and dxy + dx²−y² − (dxz + dyz)/2 − dz² is −0.19, with z along the axis of Vzz; Ir2's d orbitals hold 8.17 electrons, and dxy + dx²−y² − (dxz + dyz)/2 − dz² is +0.01, with z along the axis of Vzz. These counts move charge from anions to cations, so they compare only between sites with like neighbours, and to about 0.03 electron. A positive imbalance makes Vzz more positive, but uneven p orbitals, which aren't counted, often outweigh it.", "The gradient at Ir1 and Ir2 is less sure than the known error says.", "At Y, Ru, Si1, Si2 and Si3, a coarser mesh of k-points may change the gradient by up to a quarter, or by 0.04 × 10²¹ V/m² where it is small.", "Where the asymmetry is near 1, Vzz's sign and axis say little."]}, "run_times": {"this_property": ["r²SCAN single point with electric field gradients (10 atoms, 2,352 k-points): 3.3 min on 4 vCPUs (Intel Xeon).", "r²SCAN single point with electric field gradients on a coarser k-mesh as a check (10 atoms, 1,152 k-points): 69 s on 4 vCPUs (Intel Xeon).", "r²SCAN single point (10 atoms, 576 k-points): 34 s on 4 vCPUs (AMD EPYC).", "Together these used 20 vCPU-minutes."]}}